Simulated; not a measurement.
{"formula": "Pt6AgSn", "space_group": "P4/mmm", "property": "electric field gradients and quadrupole couplings", "method": {"name": "r²SCAN", "program": "our DFT code", "known_error": "In our tests on 74 crystals, 83 quadrupole couplings of various elements lay typically 10% from the measured ones, and within 25% four times in five, though small ones can be far off."}, "notes": ["The gradients are for atoms at rest. Vzz is the tensor's principal value of largest size. A site's number counts its element's sites in the structure's order. The gradients are calculated with harder PAW data than usual, which can change the gradients at elements other than Pt by about a tenth.", "Spin–orbit coupling is left out, which can move the gradients at and beside Pt and Sn. In our tests it moved some heavy elements' by next to nothing, and Bi's in Bi₂Se₃ by over half."], "caution": "Some of these results are doubtful; see the notes after them.", "values": {"sites": {"Ag": {"Vzz_1e21_V_per_m2": 0.95, "asymmetry": 0.0}, "Sn": {"Vzz_1e21_V_per_m2": -2.2, "asymmetry": 0.0}}}, "structure": {"cell": {"a": 4.017, "c": 7.913}, "sites": [["Pt", "1a", 0, 0, 0], ["Pt", "1b", 0, 0, 0.5], ["Pt", "4i", 0, 0.5, 0.2504], ["Ag", "1c", 0.5, 0.5, 0], ["Sn", "1d", 0.5, 0.5, 0.5]], "relaxed_in": "r²SCAN", "starting_structure": "a calculated one from the Alexandria database"}, "ground_state": {"method": "r²SCAN", "program": "our DFT code", "energy_above_hull_meV_per_atom": 48, "magnetic_order": "none"}, "notes_on_the_results": {"notes": ["At Pt1, a coarser mesh of k-points changes the gradient by 5%.", "By Löwdin's projections, Pt1's d orbitals hold 9.03 electrons, and dxy + dx²−y² − (dxz + dyz)/2 − dz² is +0.11, with z along the axis of Vzz; Pt2's d orbitals hold 9.05 electrons, and dxy + dx²−y² − (dxz + dyz)/2 − dz² is +0.02, with z along the axis of Vzz; Pt3's d orbitals hold 9.04 electrons, and dxy + dx²−y² − (dxz + dyz)/2 − dz² is +0.06, with z along the axis of Vzz. These counts move charge from anions to cations, so they compare only between sites with like neighbours, and to about 0.03 electron. A positive imbalance makes Vzz more positive, but uneven p orbitals, which aren't counted, often outweigh it.", "The gradient at Pt1, Pt2 and Pt3 is what is left of large parts that cancel. In our repeats of gradients over 0.3 × 10²¹ V/m² that passed our other checks, our DFT code's and VASP's sizes differed by over a quarter at 3 of 36 sites of Pd and 12 of 55 of Pt.", "At Ag and Sn, a coarser mesh of k-points may change the gradient by up to a quarter, or by 0.04 × 10²¹ V/m² where it is small."]}, "run_times": {"this_property": ["Our DFT code, r²SCAN single point with electric field gradients (8 atoms, 3,150 k-points, 800 eV cutoff): 39 s on 16 vCPUs (AMD EPYC).", "Our DFT code, r²SCAN single point with electric field gradients (8 atoms, 1,440 k-points, 800 eV cutoff): 56 s on 4 vCPUs (AMD EPYC).", "Our DFT code, r²SCAN single point (8 atoms, 648 k-points): 20 s on 4 vCPUs (AMD EPYC).", "Together these used 15 vCPU-minutes."]}}